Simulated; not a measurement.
{"formula": "NiRhIr2", "space_group": "C2/m", "property": "orbital make-up of the electronic states", "method": {"name": "r²SCAN, with Löwdin's projections of the states", "program": "our DFT code", "known_error": "In our tests on 61 crystals, our DFT code and VASP agreed within 0.05 eV on a centre and 1 point on a share nine times in ten, but another choice of orbitals often changes a share by 10 to 60% of itself, and typically moves a centre by 0.1 eV, or by 0.3 for an early metal's d and 0.7 for a metal's p."}, "notes": ["Our DFT code projects the states on free atoms' orbitals, made orthogonal by Löwdin's method, and our own script averages over energy, so counts and shares are approximate.", "A shell's centre is the mean energy of the middle 80% of its filled states, over all its element's atoms, and its marks are the means around their 10% and 90% points. Its count includes its share of the bonds, so a formally empty shell has one too.", "Energies are from the Fermi level, and states are counted down to −12 eV. A shell may have gaps between its marks, so its centre is a mean and needn't be a level. Weight in a distant band can pull a mark far out, and the centre too.", "Densities of states are of both spins, and are converged to about 5%, except beside narrow peaks and in dips. Those at the Fermi level are averaged over about 0.1 eV, so beside a steep edge they take in its tail.", "The rest of the states lies in shells that aren't named, such as most elements' outer s, or in no orbital, as between the atoms. Most metals' empty p shells aren't projected on, so their neighbours' counts and shares take in part of that weight.", "These states are calculated without spin–orbit coupling, which would split Ir 5d.", "The remaining notes are on the crystal's structure and ground state.", "r²SCAN can give a metal moments that are too large, or that the real one lacks, and can choose the wrong order."], "structure": {"cell": {"a": 8.768, "b": 2.685, "c": 4.611, "beta": 100.33}, "sites": [["Ni", "2a", 0, 0, 0], ["Rh", "2d", 0, 0.5, 0.5], ["Ir", "4i", 0.2511, 0, 0.7546]], "relaxed_in": "r²SCAN", "starting_structure": "a calculated one from the Alexandria database"}, "values": {"filled_shells": {"Ni 3d": {"electrons_per_atom": 8.7, "centre_eV": -2.17, "lower_mark_eV": -4.3, "upper_mark_eV": -0.6}, "Rh 4d": {"electrons_per_atom": 8.2, "centre_eV": -3.23, "lower_mark_eV": -5.9, "upper_mark_eV": -0.8}, "Ir 5d": {"electrons_per_atom": 7.9, "centre_eV": -3.78, "lower_mark_eV": -6.5, "upper_mark_eV": -0.8}}, "states_at_the_fermi_level_per_eV_per_atom": 1.0, "mean_states_per_eV_per_atom_in_ranges_from_the_fermi_level": {"−1.5 to 0 eV": 1.3, "−0.3 to 0 eV": 1.0, "0 to 0.3 eV": 1.14, "0 to 1.5 eV": 0.91}, "shares_at_the_fermi_level_percent": {"Ir 5d": 44, "Ni 3d": 28, "Rh 4d": 22, "the rest": 5}, "states_at_the_fermi_level_per_eV_per_atom_of_its_element": {"Ni 3d": 1.12, "Rh 4d": 0.9, "Ir 5d": 0.89}}, "ground_state": {"method": "r²SCAN", "program": "our DFT code", "energy_above_hull_meV_per_atom": 27, "magnetic_order": "ferromagnetic"}, "notes_on_the_results": {"notes": ["Within 1.5 eV of the Fermi level the density of states, per eV and atom and averaged over about 0.1 eV, is highest (1.59) at the lower end of that range. Within 1.5 eV of the Fermi level it is lowest (0.34) at the upper end of that range."]}, "run_times": {"this_property": ["Our DFT code, r²SCAN single point with density of states (4 atoms, 1,568 k-points, 9,375-point k-mesh for the density of states, spin-polarised): 75 s on 16 vCPUs (Intel Xeon)."]}}